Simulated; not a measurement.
{"material": "Pt(001) on ZnTiO₃(10−14) (ilmenite structure)", "family": "metal films on oxides and halides", "design": {"metal": "Pt(001)", "substrate": "ZnTiO3(10-14)"}, "interface": "Pt(001) on ZnTiO₃(10−14) (ilmenite structure)", "metal_structure": "fcc", "model": "A clean film on a clean face, at 0 K. It is strained to a common cell with at least six of its atoms to a layer, and never to a smaller one or a multiple of that, even where the two lattices match, so it usually meets the face at many different sites. The work of adhesion is the work to part them, or twice the metal's surface energy if that is less. The contact angle follows from it by the Young–Dupré equation.", "method": "r²SCAN+rVV10 with PAW at 450 eV, in the DFT code. The learned potential PET-MAD searched for the face's reconstruction and the film's placing, and DFT relaxed the lowest that it found, with the ceramic's lower half held and the film's outer layers rigid. There is no dipole correction. Each material's crystal and surface energy, and an insulator's band edges, were calculated once beforehand, and aren't among this design's timed runs.", "check_against_measurements": {"summary": "The work of adhesion was compared with published wetting, mostly read at second hand (Harding 1970, Ogino 1973, Li 1992, Gladkikh 2015, and others). Nearly all is of liquid drops, whose works were divided by 0.78, the median ratio of the liquids' measured tensions to the calculated surface energies. On 46 pairs, changes were 0.73 J/m² off, against 0.84 for predicting none, but changes of substrate alone were no better than predicting none, and Fe, Co and Ni on silica came out about 1 J/m² too low. So the least change is supported only for a change of metal. A single contact angle, fitted to all pairs, does better, at 0.60. Pairs that reacted in the laboratory were left out, though some are allowed here, such as Ti on MgO. The angle was not scored, and the height and the barrier are unchecked. Three pairs that were found later, on Y₂O₃ and BaTiO₃, were missed by 0.4 to 0.6 J/m², and leave those figures nearly as they are. Only 16 of the listed crystals were compared, so the rest are unchecked, as are films of Sb, Bi and compounds.", "properties": {"work of adhesion": {"bar": "missed, with an error in a change of 0.73 J/m² where at most 0.45 was allowed, and 73% of signs right where 80% were needed", "least_change_taken_as_resolved": "0.8 J/m²"}}, "failed": {"a work of adhesion's change between two substrates": "an error in a change of 0.68 J/m², against a bar of 0.45 and 0.60 for predicting no change"}}, "known_limit": "The work to part is the strained film's, while the metal's surface energy is the unstrained one. The contact angle, the cap on the work of adhesion and any interface energy therefore mix the two, and may be biased where the strain changes the film's area by over 5%, as it does in this cell. The size of that bias wasn't calculated.", "warnings": ["There is no Hubbard U, and no spin unless the metal is a magnet, so electrons that pass to the oxide's cations are poorly described."], "work_of_adhesion_J_per_m2": 1.21, "work_to_part_J_per_m2": 1.21, "work_to_part_before_sides_relax_J_per_m2": 2.19, "work_to_part_by_PET_MAD_J_per_m2": 0.68, "given_back_as_sides_relax_J_per_m2": {"film": 0.2, "ceramic": 0.78}, "contact_angle_degrees": 121, "metal_surface_energy_J_per_m2": 2.5, "ceramic_surface_energy_mean_of_both_faces_J_per_m2": 1.14, "first_layer_above_highest_ceramic_atom_angstrom": 1.54, "first_layer_to_nearest_ceramic_atom": {"Pt–O": {"least_angstrom": 2.03, "mean_angstrom": 2.6, "film_atoms": 16, "film_atoms_near_the_least": 8, "near_means_within_angstrom": 0.35}, "Pt–Ti": {"least_angstrom": 2.79, "mean_angstrom": 3.47, "film_atoms": 16, "film_atoms_near_the_least": 3, "near_means_within_angstrom": 0.35}, "Pt–Zn": {"least_angstrom": 2.6, "mean_angstrom": 3.21, "film_atoms": 16, "film_atoms_near_the_least": 7, "near_means_within_angstrom": 0.35}}, "in_the_top_angstrom_of_a_cell_of_the_bare_face": "3 O and 1 Ti", "area_angstrom2": 112.9, "film_principal_strains": [-0.0334, -0.0524], "angle_as_laid_between_film_shortest_in_plane_bond_and_face_shortest_repeat_degrees": 44.4, "k_mesh": [4, 2, 1], "electron_barrier_with_HSE06_edges_eV": 2.24, "ceramic_HSE06_gap_on_its_mesh_eV": 4.86, "barrier_range_over_the_middle_atoms_eV": 0.34, "barrier_definition": "The bulk's HSE06 conduction edge, lined up on the electrostatic potential at the slab's middle atoms, less the slab's r²SCAN+rVV10 Fermi level. The range is the span of those atoms' line-ups. That span is between single sites of a thin, relaxed slab, and isn't the mean's error. In 173 test designs the innermost atoms alone moved the mean by at most about 0.25 eV.", "bulk_HSE06_and_r2SCAN_edges_seconds_on_16_CPUs": 42, "crystals": ["ZnTiO₃ is indexed in R-3, with a = 5.060 Å, c = 13.821 Å, as DFT relaxed it. It started from the Materials Project's entry mp-14142, which PET-MAD relaxed first."], "structure_relaxed_by_PET_MAD": {"cell_angstrom": [[-6.152, -4.184, 0.0], [8.536, -12.552, 0.0], [0.0, 0.0, 29.437]], "elements": ["O", "O", "O", "O", "O", "O", "O", "O", "O", "Ti", "Ti", "Ti", "Zn", "Zn", "Zn", "Zn", "Zn", "Zn", "Ti", "Ti", "Ti", "O", "O", "O", "O", "O", "O", "O", "O", "O", "O", "O", "O", "O", "O", "O", "O", "O", "O", "Ti", "Ti", "Ti", "Zn", "Zn", "Zn", "Zn", "Zn", "Zn", "Ti", "Ti", "Ti", "O", "O", "O", "O", "O", "O", "O", "O", "O", "O", "O", "O", "O", "O", "O", "O", "O", "O", "Ti", "Ti", "Ti", "Zn", "Zn", "Zn", "Zn", "Zn", "Zn", "Ti", "Ti", "Ti", "O", "O", "O", "O", "O", "O", "O", "O", "O", "O", "O", "O", "O", "O", "O", "O", "O", "O", "Ti", "Ti", "Ti", "Zn", "Zn", "Zn", "Zn", "Zn", "Zn", "Ti", "Ti", "Ti", "O", "O", "O", "O", "O", "O", "O", "O", "O", "Pt", "Pt", "Pt", "Pt", "Pt", "Pt", "Pt", "Pt", "Pt", "Pt", "Pt", "Pt", "Pt", "Pt", "Pt", "Pt", "Pt", "Pt", "Pt", "Pt", "Pt", "Pt", "Pt", "Pt", "Pt", "Pt", "Pt", "Pt", "Pt", "Pt", "Pt", "Pt", "Pt", "Pt", "Pt", "Pt", "Pt", "Pt", "Pt", "Pt", "Pt", "Pt", "Pt", "Pt", "Pt", "Pt", "Pt", "Pt", "Pt", "Pt", "Pt", "Pt", "Pt", "Pt", "Pt", "Pt", "Pt", "Pt", "Pt", "Pt", "Pt", "Pt", "Pt", "Pt"], "positions_angstrom": [[-1.112, -8.775, 5.5], [-3.957, -4.591, 5.5], [1.733, -12.959, 5.5], [2.331, -5.399, 6.198], [-0.514, -1.215, 6.198], [5.176, -9.583, 6.198], [1.334, -10.43, 6.19], [-1.511, -6.246, 6.19], [4.179, -14.614, 6.19], [0.235, -12.381, 6.454], [-2.61, -8.197, 6.454], [-5.455, -4.013, 6.454], [3.22, -10.2, 6.655], [0.375, -6.016, 6.655], [-2.47, -1.832, 6.655], [3.107, -7.007, 7.048], [0.262, -2.823, 7.048], [5.952, -11.19, 7.048], [-0.009, -9.374, 6.8], [-2.854, -5.19, 6.8], [2.836, -13.558, 6.8], [-1.08, -11.068, 7.012], [-3.925, -6.884, 7.012], [1.765, -15.252, 7.012], [1.068, -7.768, 7.207], [-1.778, -3.585, 7.207], [3.913, -11.952, 7.207], [-1.706, -8.584, 7.992], [-4.551, -4.4, 7.992], [1.14, -12.768, 7.992], [3.211, -8.891, 8.17], [0.366, -4.707, 8.17], [6.056, -13.075, 8.17], [0.523, -9.738, 8.869], [-2.322, -5.554, 8.869], [3.368, -13.922, 8.869], [2.635, -6.394, 8.982], [-0.21, -2.211, 8.982], [5.48, -10.578, 8.982], [1.51, -8.191, 9.166], [-1.335, -4.007, 9.166], [4.355, -12.375, 9.166], [-1.536, -10.256, 9.307], [-4.381, -6.072, 9.307], [1.309, -14.439, 9.307], [1.179, -11.495, 9.562], [-1.666, -7.312, 9.562], [-4.511, -3.128, 9.562], [4.204, -9.401, 9.673], [1.358, -5.218, 9.673], [-1.487, -1.034, 9.673], [0.282, -6.983, 9.889], [-2.563, -2.799, 9.889], [3.127, -11.167, 9.889], [5.231, -7.856, 9.955], [2.386, -3.672, 9.955], [8.076, -12.04, 9.955], [2.558, -8.621, 10.688], [-0.287, -4.438, 10.688], [5.403, -12.805, 10.688], [-1.571, -9.022, 10.919], [-4.408, -4.85, 10.934], [1.291, -13.242, 10.938], [1.923, -5.636, 11.633], [-0.909, -1.456, 11.624], [4.772, -9.835, 11.62], [0.713, -10.712, 11.676], [-2.134, -6.496, 11.691], [3.527, -14.893, 11.697], [-0.352, -12.465, 11.931], [-3.188, -8.285, 11.944], [2.493, -16.644, 11.966], [2.658, -10.391, 11.979], [-0.175, -6.21, 11.984], [5.488, -14.587, 11.936], [2.617, -7.4, 12.282], [-0.229, -3.211, 12.282], [5.429, -11.584, 12.294], [-0.581, -9.578, 12.42], [-3.42, -5.382, 12.419], [2.245, -13.752, 12.454], [4.544, -7.094, 12.549], [1.703, -2.905, 12.644], [7.371, -11.309, 12.689], [0.48, -7.985, 12.638], [-2.414, -3.778, 12.718], [3.268, -12.167, 12.744], [-2.208, -8.734, 13.454], [-5.057, -4.566, 13.5], [0.638, -12.955, 13.466], [2.676, -9.134, 13.553], [-0.161, -4.928, 13.593], [5.521, -13.341, 13.519], [-0.034, -9.918, 14.352], [-2.863, -5.74, 14.397], [2.82, -14.169, 14.437], [2.161, -6.547, 14.488], [-0.721, -2.451, 14.42], [4.91, -10.786, 14.442], [0.996, -8.347, 14.527], [-1.835, -4.165, 14.577], [3.804, -12.553, 14.622], [4.019, -6.132, 15.215], [1.185, -2.012, 14.909], [6.859, -10.502, 14.967], [0.526, -11.715, 15.081], [-2.184, -7.496, 15.074], [3.468, -15.91, 15.226], [3.717, -9.487, 15.066], [0.835, -5.427, 15.08], [6.493, -13.79, 14.988], [-0.221, -7.122, 15.167], [-3.048, -2.967, 15.413], [2.528, -11.529, 15.476], [4.696, -8.004, 15.187], [1.858, -3.838, 15.446], [7.63, -12.376, 15.477], [2.034, -8.96, 15.953], [-0.846, -4.701, 16.112], [5.005, -12.973, 15.975], [0.255, -13.818, 17.415], [0.082, -11.116, 17.705], [1.428, -17.387, 17.562], [2.722, -14.948, 17.748], [2.467, -12.2, 17.539], [-2.441, -13.864, 17.892], [4.694, -20.18, 17.497], [4.11, -17.553, 17.436], [5.534, -15.252, 17.691], [-0.965, -16.219, 17.77], [5.981, -23.663, 17.855], [7.065, -21.323, 17.326], [6.8, -18.435, 17.692], [2.023, -20.082, 17.72], [9.709, -21.113, 17.729], [3.523, -22.634, 17.83], [-1.671, -15.202, 20.017], [-1.115, -12.565, 19.848], [0.519, -18.324, 19.872], [0.916, -15.68, 19.785], [1.501, -13.099, 19.84], [1.857, -10.485, 19.828], [2.557, -21.455, 20.001], [3.098, -18.851, 19.748], [3.528, -16.253, 19.929], [4.076, -13.645, 19.723], [4.748, -24.594, 20.016], [5.194, -21.931, 19.854], [5.685, -19.372, 19.811], [6.115, -16.764, 19.837], [7.777, -22.463, 19.936], [8.284, -19.914, 19.675], [-0.131, -14.137, 21.974], [0.34, -11.522, 21.974], [2.003, -17.275, 21.974], [2.474, -14.66, 21.974], [2.946, -12.045, 21.974], [-2.736, -13.614, 21.974], [4.137, -20.413, 21.974], [4.608, -17.798, 21.974], [5.079, -15.183, 21.974], [-0.602, -16.752, 21.974], [6.271, -23.551, 21.974], [6.742, -20.936, 21.974], [7.213, -18.321, 21.974], [1.532, -19.89, 21.974], [9.347, -21.459, 21.974], [3.666, -23.028, 21.974], [-1.669, -15.183, 23.937], [-1.198, -12.568, 23.937], [0.465, -18.321, 23.937], [0.936, -15.706, 23.937], [1.407, -13.091, 23.937], [1.879, -10.476, 23.937], [2.599, -21.459, 23.937], [3.07, -18.844, 23.937], [3.541, -16.229, 23.937], [4.012, -13.614, 23.937], [4.733, -24.597, 23.937], [5.204, -21.982, 23.937], [5.675, -19.367, 23.937], [6.146, -16.752, 23.937], [7.809, -22.505, 23.937], [8.28, -19.89, 23.937]]}, "structure_relaxed_by_DFT": {"cell_angstrom": [[-6.152, -4.184, 0.0], [8.536, -12.552, 0.0], [0.0, 0.0, 29.437]], "elements": ["O", "O", "O", "O", "O", "O", "O", "O", "O", "Ti", "Ti", "Ti", "Zn", "Zn", "Zn", "Zn", "Zn", "Zn", "Ti", "Ti", "Ti", "O", "O", "O", "O", "O", "O", "O", "O", "O", "O", "O", "O", "O", "O", "O", "O", "O", "O", "Ti", "Ti", "Ti", "Zn", "Zn", "Zn", "Zn", "Zn", "Zn", "Ti", "Ti", "Ti", "O", "O", "O", "O", "O", "O", "O", "O", "O", "O", "O", "O", "O", "O", "O", "O", "O", "O", "Ti", "Ti", "Ti", "Zn", "Zn", "Zn", "Zn", "Zn", "Zn", "Ti", "Ti", "Ti", "O", "O", "O", "O", "O", "O", "O", "O", "O", "O", "O", "O", "O", "O", "O", "O", "O", "O", "Ti", "Ti", "Ti", "Zn", "Zn", "Zn", "Zn", "Zn", "Zn", "Ti", "Ti", "Ti", "O", "O", "O", "O", "O", "O", "O", "O", "O", "Pt", "Pt", "Pt", "Pt", "Pt", "Pt", "Pt", "Pt", "Pt", "Pt", "Pt", "Pt", "Pt", "Pt", "Pt", "Pt", "Pt", "Pt", "Pt", "Pt", "Pt", "Pt", "Pt", "Pt", "Pt", "Pt", "Pt", "Pt", "Pt", "Pt", "Pt", "Pt", "Pt", "Pt", "Pt", "Pt", "Pt", "Pt", "Pt", "Pt", "Pt", "Pt", "Pt", "Pt", "Pt", "Pt", "Pt", "Pt", "Pt", "Pt", "Pt", "Pt", "Pt", "Pt", "Pt", "Pt", "Pt", "Pt", "Pt", "Pt", "Pt", "Pt", "Pt", "Pt"], "positions_angstrom": [[-1.112, -8.775, 5.5], [-3.957, -4.591, 5.5], [1.733, -12.959, 5.5], [2.331, -5.399, 6.198], [-0.514, -1.215, 6.198], [5.176, -9.583, 6.198], [1.334, -10.43, 6.19], [-1.511, -6.246, 6.19], [4.179, -14.614, 6.19], [0.235, -12.381, 6.454], [-2.61, -8.197, 6.454], [-5.455, -4.013, 6.454], [3.22, -10.2, 6.655], [0.375, -6.016, 6.655], [-2.47, -1.832, 6.655], [3.107, -7.007, 7.048], [0.262, -2.823, 7.048], [5.952, -11.19, 7.048], [-0.009, -9.374, 6.8], [-2.854, -5.19, 6.8], [2.836, -13.558, 6.8], [-1.08, -11.068, 7.012], [-3.925, -6.884, 7.012], [1.765, -15.252, 7.012], [1.068, -7.768, 7.207], [-1.778, -3.585, 7.207], [3.913, -11.952, 7.207], [-1.706, -8.584, 7.992], [-4.551, -4.4, 7.992], [1.14, -12.768, 7.992], [3.211, -8.891, 8.17], [0.366, -4.707, 8.17], [6.056, -13.075, 8.17], [0.523, -9.738, 8.869], [-2.322, -5.554, 8.869], [3.368, -13.922, 8.869], [2.635, -6.394, 8.982], [-0.21, -2.211, 8.982], [5.48, -10.578, 8.982], [1.51, -8.191, 9.166], [-1.335, -4.007, 9.166], [4.355, -12.375, 9.166], [-1.536, -10.256, 9.307], [-4.381, -6.072, 9.307], [1.309, -14.439, 9.307], [1.179, -11.495, 9.562], [-1.666, -7.312, 9.562], [-4.511, -3.128, 9.562], [4.204, -9.401, 9.673], [1.358, -5.218, 9.673], [-1.487, -1.034, 9.673], [0.282, -6.983, 9.889], [-2.563, -2.799, 9.889], [3.127, -11.167, 9.889], [5.231, -7.856, 9.955], [2.386, -3.672, 9.955], [8.076, -12.04, 9.955], [2.558, -8.621, 10.688], [-0.287, -4.438, 10.688], [5.403, -12.805, 10.688], [-1.567, -9.024, 10.914], [-4.404, -4.851, 10.926], [1.286, -13.24, 10.927], [1.922, -5.641, 11.622], [-0.905, -1.46, 11.611], [4.768, -9.834, 11.607], [0.708, -10.717, 11.66], [-2.128, -6.51, 11.67], [3.527, -14.902, 11.675], [-0.353, -12.47, 11.932], [-3.185, -8.294, 11.942], [2.499, -16.651, 11.963], [2.655, -10.407, 11.958], [-0.173, -6.218, 11.978], [5.485, -14.6, 11.917], [2.616, -7.401, 12.292], [-0.219, -3.206, 12.282], [5.432, -11.577, 12.301], [-0.58, -9.587, 12.416], [-3.413, -5.398, 12.407], [2.246, -13.764, 12.44], [4.543, -7.091, 12.544], [1.713, -2.909, 12.626], [7.38, -11.312, 12.676], [0.483, -7.993, 12.641], [-2.403, -3.787, 12.694], [3.269, -12.181, 12.72], [-2.204, -8.741, 13.45], [-5.046, -4.573, 13.488], [0.642, -12.957, 13.451], [2.669, -9.161, 13.524], [-0.15, -4.935, 13.564], [5.529, -13.358, 13.485], [-0.031, -9.93, 14.351], [-2.843, -5.749, 14.371], [2.827, -14.176, 14.413], [2.171, -6.565, 14.441], [-0.692, -2.463, 14.394], [4.935, -10.82, 14.374], [1.005, -8.363, 14.524], [-1.832, -4.167, 14.539], [3.812, -12.563, 14.595], [4.037, -6.16, 15.186], [1.203, -1.994, 14.929], [6.869, -10.527, 14.986], [0.521, -11.746, 15.092], [-2.177, -7.506, 15.082], [3.471, -15.909, 15.225], [3.718, -9.534, 15.018], [0.841, -5.446, 15.049], [6.499, -13.813, 14.946], [-0.206, -7.124, 15.149], [-3.037, -2.978, 15.358], [2.555, -11.508, 15.427], [4.678, -8.045, 15.138], [1.854, -3.838, 15.403], [7.629, -12.399, 15.439], [2.066, -8.965, 15.931], [-0.844, -4.703, 16.075], [5.014, -13.008, 15.931], [0.264, -13.818, 17.385], [0.073, -11.128, 17.664], [1.437, -17.385, 17.528], [2.728, -14.95, 17.705], [2.461, -12.198, 17.511], [-2.444, -13.869, 17.838], [4.674, -20.19, 17.433], [4.121, -17.537, 17.417], [5.54, -15.206, 17.676], [-0.967, -16.241, 17.717], [5.976, -23.692, 17.804], [7.037, -21.342, 17.323], [6.796, -18.472, 17.633], [2.018, -20.11, 17.673], [9.674, -21.142, 17.699], [3.536, -22.653, 17.778], [-1.642, -15.18, 19.958], [-1.138, -12.548, 19.806], [0.478, -18.296, 19.854], [0.954, -15.674, 19.758], [1.457, -13.085, 19.806], [1.877, -10.474, 19.789], [2.578, -21.461, 19.949], [3.04, -18.84, 19.701], [3.561, -16.256, 19.872], [4.046, -13.617, 19.704], [4.729, -24.582, 19.96], [5.208, -21.933, 19.826], [5.63, -19.365, 19.766], [6.142, -16.76, 19.794], [7.792, -22.462, 19.885], [8.253, -19.909, 19.636], [-0.13, -14.127, 21.916], [0.341, -11.512, 21.916], [2.004, -17.265, 21.916], [2.475, -14.65, 21.916], [2.946, -12.035, 21.916], [-2.735, -13.604, 21.916], [4.138, -20.403, 21.916], [4.609, -17.788, 21.916], [5.08, -15.173, 21.916], [-0.601, -16.742, 21.916], [6.272, -23.54, 21.916], [6.743, -20.926, 21.916], [7.214, -18.311, 21.916], [1.533, -19.88, 21.916], [9.348, -21.449, 21.916], [3.667, -23.018, 21.916], [-1.668, -15.173, 23.879], [-1.197, -12.558, 23.879], [0.466, -18.311, 23.879], [0.937, -15.696, 23.879], [1.408, -13.081, 23.879], [1.879, -10.466, 23.879], [2.6, -21.449, 23.879], [3.071, -18.834, 23.879], [3.542, -16.219, 23.879], [4.013, -13.604, 23.879], [4.734, -24.586, 23.879], [5.205, -21.972, 23.879], [5.676, -19.357, 23.879], [6.147, -16.742, 23.879], [7.81, -22.495, 23.879], [8.281, -19.88, 23.879]]}, "run_times": ["search of a film's placings with PET-MAD (184 atoms): 330 s on 16 vCPUs (AMD EPYC).", "r²SCAN+rVV10 relaxation of a slab, 5 runs (64 to 184 atoms): 63 to 1,153 s each on 16 vCPUs (AMD EPYC).", "r²SCAN+rVV10 levels of a slab (184 atoms): 246 s on 16 vCPUs (AMD EPYC)."]}